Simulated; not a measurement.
{"material": "I4₁md NbP(101) on P6₃/mmc NbSe₂(0001)", "family": "joints between two conductors", "design": {"substrate": "NbSe2", "film": "NbP", "fit": 1}, "method": "One abrupt interface between two stoichiometric slabs in vacuum, at 0 K, with the film strained to the substrate. Indices are on the axes of each space group's standard setting. Each crystal was relaxed beforehand in r²SCAN+rVV10 in VASP. The learned potential PET-MAD ranked its faces and endings, and with D3 chose the arrangement, and but for magnetic metals and some other magnets set the film's thinning and inner displacements and each slab's far face, which DFT holds as they are. r²SCAN+rVV10 in our DFT code (PAW, 480 eV, dipole correction) relaxed up to 6 Å on each side of the interface, and the same atoms of each slab alone, for up to three pairs of endings. The values are those of the pair with the highest work of separation less the cost of its two cuts, which is the potential's less what the bare slabs gain in DFT.", "check_against_measurements": {"summary": "The works were compared with published values for 30 pairs. The 6 pairs of solid elements, whose values rest on estimated surface energies, were 0.27 J/m² off (root mean square), but the 24 of a metal on a carbide, nitride or boride, mostly measured as liquid drops and then raised by 28% (the median by which the solid metals' calculated surface energies exceed their liquids' measured surface tensions), were 1.3 J/m² too high on average, and their differences hardly beat predicting none (1.15 against 1.26 J/m²). The work functions of 41 faces, nearly all of elements, were 0.31 eV off, and 0.11 eV too low on average. Works between other compounds, and the distance, are unchecked. About a fifth of the library was added after this comparison: most of its magnets, ordered alloys and semimetals, every crystal of over 24 atoms, and those with Pr, Nd or a noble gas.", "properties": {"work of separation": {"bar": "missed, with an error in a change of 1.18 J/m², against a bar of 0.45 and 1.44 for predicting no change", "least_change_taken_as_resolved": "1.45 J/m²"}, "contact potential": {"bar": "missed, with an error in a change of 0.41 eV, against a bar of 0.30 and 0.82 for predicting no change", "least_change_taken_as_resolved": "0.45 eV"}}}, "warnings": ["Nothing tests how far the two crystals would react in time, or whether this interface could be grown. Other faces, endings or oxygen contents can give very different values."], "substrate": {"formula": "NbSe2", "space_group": "P6_3/mmc", "lattice_lengths_A": [3.467, 3.467, 12.687], "face": "(0001)", "cells_in_the_ending": 1, "outer_planes_before_relaxing": "Se, Nb at 1.7 Å", "on_the_relaxed_bare_face": "each element's outermost atom lies at a depth of 0.0 Å for Se and 1.7 Å for Nb", "bare_work_function_eV": 5.79}, "film": {"formula": "NbP", "space_group": "I4_1md", "lattice_lengths_A": [3.334, 3.334, 11.399], "face": "(101)", "cells_in_the_ending": 1, "outer_planes_before_relaxing": "P, Nb at 0.5 Å, Nb at 1.3 Å, P at 2.4 Å", "on_the_relaxed_bare_face": "each element's outermost atom lies at a depth of 0.0 Å for P and 0.5 Å for Nb", "note": "The lattice lengths are the unstrained crystal's, and the bare levels the strained film's.", "bare_work_function_eV": 4.5}, "fit": "2 cells of NbP(101) on 4 of NbSe₂(0001), with [010] along [11-20], in 41.6 Å² and 56 atoms; the film is strained by +4.0% and +1.1% in the plane and −1.8% along its normal", "values": {"work_of_separation_J_per_m2": 1.24, "shortest_distance_across_A": 2.33, "contact_potential_eV": -1.29}, "standard_errors": {}, "definitions": {"work_of_separation_J_per_m2": "The energy to part the interface into two relaxed slabs, with the film still strained.", "shortest_distance_across_A": "The shortest distance between an atom of the substrate and one of the film.", "contact_potential_eV": "The film's work function less the substrate's, on the bare faces that join."}, "search": ["the learned potential PET-MAD, with D3's dispersion, relaxed 32 placings of 2 pairs of endings, and has a work of separation of 1.46 J/m² for this one", "NbSe₂ ends, before relaxing and in one cell of its face, in Se, Nb at 1.7 Å", "NbP ends, before relaxing and in one cell of its face, in P, Nb at 0.5 Å, Nb at 1.3 Å, P at 2.4 Å"], "other_endings": ["in the same DFT with NbP ending in P, P at 0.8 Å, Nb at 1.3 Å, Nb at 2.1 Å, which ranks 0.66 J/m² behind: contact potential −0.35 eV and work of separation 0.75 J/m², with a bare work function of 5.44 eV for NbP and P–Se nearest across (its joined cell's furthest atom, of Se, moved 0.33 Å)"], "bonding": "shortest distance across 2.33 Å (P–Se, the film's atom first); contacts within 1.17 times their covalent radii and 0.7 Å of both atoms' shortest: P–Se 2.4 per nm² at 2.33 Å, Nb–Se 12.0 per nm² at 2.67–3.02 Å", "structure": {"cell_A": [[3.467, 0.0, 0.0], [0.0, 12.009, 0.0], [0.0, 0.0, 38.4]], "symbols": "Se Nb Se Se Nb Se Se Nb Se Se Nb Se Se Nb Se Se Nb Se Se Nb Se Se Nb Se P Nb Nb P P Nb Nb P P Nb Nb P P Nb Nb P P Nb Nb P P Nb Nb P P Nb Nb P P Nb Nb P", "substrate_atoms": 24, "positions_from_the_learned_potential_A": [[3.46, 2.0, 7.63], [3.46, 0.0, 9.29], [3.46, 2.01, 10.94], [1.68, 1.11, 13.76], [3.41, 0.09, 15.36], [1.68, 0.94, 17.13], [1.72, 5.0, 7.63], [1.73, 3.0, 9.29], [1.73, 5.01, 10.94], [3.41, 4.1, 14.0], [1.68, 3.0, 15.56], [3.42, 3.83, 17.31], [3.46, 8.01, 7.63], [3.46, 6.01, 9.29], [3.46, 8.01, 10.94], [1.68, 6.85, 14.08], [3.41, 5.98, 15.81], [1.68, 7.23, 17.5], [1.72, 11.01, 7.63], [1.73, 9.01, 9.29], [1.73, 11.01, 10.94], [3.41, 9.96, 13.81], [1.68, 8.95, 15.47], [3.41, 10.1, 16.91], [3.4, 10.21, 30.77], [1.67, 6.29, 29.59], [1.67, 9.66, 28.98], [3.41, 7.76, 28.52], [3.4, 10.97, 27.6], [1.67, 7.32, 26.62], [1.67, 10.53, 25.8], [3.4, 8.69, 25.32], [3.4, 11.93, 24.51], [1.67, 8.26, 23.47], [1.67, 11.48, 22.68], [3.41, 9.64, 22.2], [1.67, 6.88, 21.34], [1.68, 9.21, 20.42], [3.41, 6.41, 19.49], [3.41, 10.59, 19.24], [1.66, 4.21, 30.77], [3.41, 0.29, 29.59], [3.41, 3.65, 28.98], [1.67, 1.76, 28.52], [1.67, 4.97, 27.6], [3.41, 1.32, 26.62], [3.41, 4.52, 25.8], [1.67, 2.69, 25.32], [1.67, 5.92, 24.51], [3.41, 2.25, 23.48], [3.41, 5.47, 22.67], [1.67, 3.62, 22.19], [3.41, 0.87, 21.37], [3.41, 3.2, 20.32], [1.68, 0.37, 19.65], [1.67, 4.72, 19.57]], "relaxed_positions_A": [[3.46, 2.0, 7.63], [3.46, 0.0, 9.29], [3.46, 2.01, 10.94], [1.7, 1.32, 13.87], [3.44, 0.32, 15.48], [1.7, 1.16, 17.26], [1.72, 5.0, 7.63], [1.73, 3.0, 9.29], [1.73, 5.01, 10.94], [3.44, 4.33, 14.04], [1.7, 3.22, 15.62], [3.44, 4.23, 17.27], [3.46, 8.01, 7.63], [3.46, 6.01, 9.29], [3.46, 8.01, 10.94], [1.7, 7.12, 14.08], [3.44, 6.29, 15.81], [1.7, 7.4, 17.74], [1.72, 11.01, 7.63], [1.73, 9.01, 9.29], [1.73, 11.01, 10.94], [3.44, 10.2, 13.91], [1.7, 9.15, 15.57], [3.43, 10.3, 17.01], [3.42, 9.91, 30.89], [1.7, 5.99, 29.71], [1.7, 9.35, 29.1], [3.43, 7.46, 28.64], [3.43, 10.67, 27.72], [1.7, 7.02, 26.74], [1.7, 10.23, 25.91], [3.43, 8.39, 25.44], [3.43, 11.63, 24.62], [1.7, 7.95, 23.53], [1.7, 11.15, 22.8], [3.43, 9.32, 22.23], [1.7, 6.56, 21.34], [1.7, 8.89, 20.37], [3.43, 5.97, 19.46], [3.43, 10.45, 19.34], [1.69, 3.91, 30.89], [3.43, -0.01, 29.71], [3.43, 3.35, 29.1], [1.7, 1.45, 28.64], [1.69, 4.66, 27.72], [3.43, 1.02, 26.74], [3.43, 4.22, 25.91], [1.7, 2.39, 25.44], [1.69, 5.62, 24.62], [3.43, 1.94, 23.64], [3.43, 5.21, 22.77], [1.7, 3.36, 22.43], [3.43, 0.54, 21.53], [3.43, 2.9, 20.67], [1.7, 0.23, 19.76], [1.7, 4.18, 19.57]], "largest_force_eV_per_A": 0.066}, "run_times": ["structure search with the learned potential PET-MAD and D3 (56 atoms): 116 s on 16 vCPUs (AMD EPYC).", "r²SCAN+rVV10 relaxation of a slab in our DFT code, 5 runs (24 to 56 atoms): 25 to 321 s each on 16 vCPUs (Intel Xeon).", "r²SCAN+rVV10 single point of a slab in our DFT code, 5 runs (24 to 56 atoms): 26 to 135 s each on 16 vCPUs (AMD EPYC, Intel Xeon)."]}